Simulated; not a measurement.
{"formula": "ScHf3Ti2", "space_group": "P-62m", "property": "optical response and colour of a metal", "method": {"name": "r²SCAN", "program": "dft", "known_error": "In our tests on 21 metals, its reflectance near 633 nm missed the measured one by 4 percentage points in the median, but by 19 to 28 in copper, TiN and AuAl₂, and in an earlier test by 38 in VN."}, "notes": ["The spectrum is that of independent particles, without local fields or spin–orbit coupling. The free electrons' damping isn't calculated, but taken as 0.1 eV. The transitions between bands are smeared by 0.1 eV, and their lifetimes, which would smooth peaks and dips, are left out.", "A reflectance is a flat surface's at normal incidence, and the colour is that of its mirror reflection in daylight. They and ε are means over polarisations. The film is free-standing and has that mean ε, and the sunlight is AM1.5G. The sphere is far smaller than the wavelength, and a value for a range is a mean over photon energy.", "These are the figures of the magnetic order that is given, and can change much with that order. The plasma energy and colour can be far off if the moments are false.", "The lowest plasmon is taken as the first energy at which ε₁ rises through zero with an ε₂ under 2, or under 5 if that zero is sharp. The strongest peak of energy loss can lie far higher. Over 8 eV ε₁ often grazes zero, so the plasmon can be many eV wide, and another zero could have counted. Its energy hasn't been tested against measurement."], "caution": "The crystal's structure or ground state is in some doubt; see the notes after the results.", "structure": {"cell": {"a": 5.455, "c": 4.914}, "sites": [["Sc", "1a", 0, 0, 0], ["Hf", "3g", 0.348, 0, 0.5], ["Ti", "2c", "1/3", "2/3", 0]], "relaxed_in": "r²SCAN", "starting_structure": "a calculated one from the Open Quantum Materials Database"}, "values": {"unscreened_plasma_energy_of_free_electrons_eV": 2.53, "least_unscreened_plasma_energy_over_polarisations_eV": 2.16, "polarisation_of_plasmon_and_onset": "across c", "lowest_plasmon_eV": 8.11, "interband_onset_eV": null, "reflectance_percent": {"450 nm": 57, "550 nm": 56, "633 nm": 55, "650 nm": 55}, "permittivity_at_633_nm": {"ε1": 3.5, "ε2": 23}, "interband_ε2": {"0.5 eV": 45, "0.75 eV": 47, "1 eV": 42, "1.25 eV": 34, "1.5 eV": 26, "2 eV": 23, "3 eV": 16, "5 eV": 7.3}, "colour_CIELAB": {"L*": 80, "a*": -1, "b*": -1, "C*": 1}, "sunlight_absorbed_by_an_opaque_piece_percent": 42, "daylight_through_a_10_nm_film_percent": 18, "width_of_hyperbolic_range_eV": 0.0, "absorption_of_a_small_sphere_in_water_um2_per_um3": {"400 to 700 nm": 12, "700 to 1350 nm": 4.4}, "mean_interband_ε2_from_800_to_2500_nm": 40}, "ground_state": {"method": "r²SCAN", "program": "dft", "energy_above_hull_meV_per_atom": 49, "magnetic_order": "antiferromagnetic"}, "notes_on_the_results": {"notes": ["The free electrons' plasma energy is 2.53 eV (2.7 across c and 2.2 along c). The plasmon is given for light polarised across c, where the crystal conducts best. That polarisation's ε₁ first rises through zero at 0.35 eV, but with an ε₂ of 48 that is too damped to count as a plasmon. The lowest zero that is sharp, or has little loss, is the plasmon at 8.11 eV.", "Up to 8 eV, the mean ε₂ of the transitions between bands has local peaks of 50 at 0.6 eV and 3.6 at 7.6 eV. For light polarised across c, the ε₂ of the transitions between bands is already over 1 at 0.3 eV, the lowest energy that is looked at, so no onset is given. A clear window, in which it stays under 1 just above the plasmon, is looked for only where the plasmon lies under 5 eV.", "At 633 nm, by axis, ε is 7.8 + 23i across c and −5.0 + 24i along c. Depending on the polarisation, it reflects 52% across c and 60% along c, a contrast of 8 points.", "The absorption of a small sphere of it in water has no strong, clear peak between 0.5 and 5 eV, but rises to 74 μm² per μm³ by 5 eV. The sphere's plasmon needs ε₁ near −3.5 and a small ε₂.", "From 1.71 eV to 2.46 eV, ε₁ is negative for one polarisation and positive for another, and that is the widest of several such stretches. But to count as hyperbolic it has to be larger in size than ε₂ in both, and no such range is 0.05 eV wide. Within that stretch it comes nearest at 1.92 eV, where ε is 7.8 + 23i across c and −5.6 + 25i along c.", "The remaining notes are on the crystal's structure and ground state.", "DFT often gives a metal weak moments that the real one lacks, so this one's may not be real."]}, "run_times": {"this_property": ["r²SCAN single point with independent-particle optics (6 atoms, 810 k-points, 126 bands, k·p interpolation between the k-points, spin-polarised): 3.5 min on 4 vCPUs (AMD EPYC)."]}}